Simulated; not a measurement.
{"formula": "Ca2PtSnO6", "space_group": "P2_1/c", "property": "Seebeck coefficient against doping and temperature", "of": {"carriers": "electrons"}, "method": {"name": "Boltzmann equation at a constant relaxation time, on HSE06's bands with spin–orbit coupling, as our own script fitted them to its levels and r²SCAN's", "program": "The DFT code and BoltzTraP2 26.3.1", "known_error": "In our only tests with gaps over 1 eV in r²SCAN, on three oxides and TiCoSb, whose gaps reach 2.2 eV, it fell short of all 14 measured coefficients, typically by a third."}, "notes": ["BoltzTraP2 interpolated the bands from 150 k-points that symmetry leaves distinct, and misses further points near the edges by about 1 meV.", "Each mass is that of one parabolic band with as many electrons and the same conductivity or Seebeck coefficient.", "The values without an axis are for grains of all orientations side by side. In so low a symmetry the axes are the conductivity's principal ones, which are found anew at each doping and temperature.", "While one sign of carrier conducts, the coefficient depends on how the relaxation time changes with energy, and not on its length. The second set of values has scattering in proportion to the density of states, which in doped crystals missed measurements by more, nearly always falling short, and sometimes had the wrong sign.", "The highest power factor is sought among the dopings of 10¹⁷ to 10²¹ per cm³ that give the coefficient the carriers' own sign, and leave the Fermi level within 0.5 eV of the gap.", "Doping only moves the Fermi level in the static crystal's bands, which is crude at 10²¹ per cm³. Phonon drag and polarons are left out, and whether the crystal can be so doped or so heated isn't calculated.", "The remaining notes are on the crystal's structure and ground state.", "In our tests on compounds of Rh, Ir, Pd, Pt or Au with oxygen or a halogen, the gap in r²SCAN was typically 30 to 50% narrower than HSE06's, which may itself be too wide."], "structure": {"cell": {"a": 5.456, "b": 5.64, "c": 9.451, "beta": 124.56}, "sites": [["Ca", "4e", 0.2319, 0.0589, 0.7487], ["Pt", "2a", 0, 0, 0], ["Sn", "2d", 0.5, 0, 0.5], ["O", "4e", 0.1398, 0.2014, 0.4462], ["O", "4e", 0.245, 0.6999, 0.4441], ["O", "4e", 0.3537, 0.0382, 0.2471]], "relaxed_in": "r²SCAN", "starting_structure": "a calculated one from the Alexandria database"}, "values": {"net_doping_per_cm3": [1e+18, 1e+19, 1e+20, 1e+21], "seebeck_coefficient_microvolt_per_K": {"300 K": [-591, -394, -208, -65], "600 K": [-685, -487, -292, -117], "900 K": [-735, -537, -340, -154]}, "seebeck_coefficient_with_scattering_by_density_of_states_microvolt_per_K": {"300 K": [-506, -313, -152, -42], "600 K": [-625, -428, -238, -80], "900 K": [-682, -484, -290, -115]}, "seebeck_coefficient_by_axis_microvolt_per_K": {"best conducting": {"300 K": [-591, -394, -208, -65], "600 K": [-685, -487, -292, -117], "900 K": [-735, -537, -340, -153]}, "second": {"300 K": [-592, -395, -209, -65], "600 K": [-686, -488, -292, -118], "900 K": [-735, -537, -340, -154]}, "third": {"300 K": [-590, -394, -207, -65], "600 K": [-685, -487, -292, -117], "900 K": [-735, -536, -340, -153]}}, "conductivity_over_relaxation_time_1e18_per_ohm_m_s": {"300 K": [0.026, 0.26, 2.6, 26], "600 K": [0.026, 0.26, 2.6, 25], "900 K": [0.025, 0.25, 2.5, 24]}, "conductivity_over_relaxation_time_by_axis_1e18_per_ohm_m_s": {"best conducting": {"300 K": [0.031, 0.31, 3.1, 30], "600 K": [0.03, 0.3, 3.0, 30], "900 K": [0.029, 0.29, 2.9, 28]}, "second": {"300 K": [0.025, 0.25, 2.5, 24], "600 K": [0.024, 0.24, 2.4, 24], "900 K": [0.024, 0.24, 2.4, 23]}, "third": {"300 K": [0.023, 0.23, 2.2, 22], "600 K": [0.022, 0.22, 2.2, 21], "900 K": [0.021, 0.21, 2.1, 20]}}, "fermi_level_above_the_conduction_band_bottom_eV": {"300 K": [-0.1, -0.04, 0.03, 0.17], "600 K": [-0.27, -0.15, -0.02, 0.16], "900 K": [-0.46, -0.28, -0.1, 0.13]}, "conductivity_mass_in_electron_masses": {"300 K": [1.1, 1.1, 1.1, 1.1], "600 K": [1.1, 1.1, 1.1, 1.1], "900 K": [1.1, 1.1, 1.1, 1.2]}, "seebeck_mass_in_electron_masses": {"300 K": [2.1, 2.1, 2.2, 2.2], "600 K": [2.2, 2.2, 2.2, 2.2], "900 K": [2.2, 2.2, 2.2, 2.1]}, "highest_power_factor_over_relaxation_time_1e10_W_per_m_K2_s": {"300 K": 13, "600 K": 35, "900 K": 56}, "doping_at_that_power_factor_per_cm3": {"300 K": 3e+20, "600 K": 7e+20, "900 K": 1e+21}, "seebeck_coefficient_at_that_power_factor_microvolt_per_K": {"300 K": -130, "600 K": -143, "900 K": -156}, "gap_of_these_bands_eV": 2.7}, "ground_state": {"method": "r²SCAN", "program": "dft", "energy_above_hull_meV_per_atom": 37, "magnetic_order": "none"}, "notes_on_the_results": {"notes": ["The bands are r²SCAN's, corrected by a fit to HSE06's own levels at 38 k-points. Near the edges the fit misses a point that is left out of it by about 1 meV, on average.", "The bands have a gap of 2.70 eV, against a gap of 1.53 eV in r²SCAN with spin–orbit coupling.", "Within 0.3 eV of their bottom, the conduction bands have minima at the zone-boundary point k = (0.5, 0.5, −0.5) (one valley), at the zone-boundary point k = (0.5, 0.5, −0.5) (one valley, 0.02 eV higher) and at Γ (one valley, 0.03 eV higher). Here k is in the reciprocal axes of the conventional cell. Valleys with a barrier of under 15 meV between them count as one."]}, "run_times": {"this_property": ["r²SCAN+SOC single point with band energies, 4 runs (20 atoms, 36 k-points): from 17 s (bands at 8 k-points) to 80 s (bands at 75 k-points) on 16 vCPUs (Intel Xeon), summing to 3.4 min.", "Gaussian-process model of a hybrid's correction to the bands, 3 runs: 1 s each on 4 vCPUs (Intel Xeon), summing to 3 s.", "HSE06+SOC single point with band energies, 3 runs (20 atoms, 18 k-points, light settings): from 3.3 min (bands at 9 k-points) to 6.7 min (bands at 12 k-points) on 16 vCPUs (Intel Xeon), summing to 14 min.", "BoltzTraP2, band interpolation and Boltzmann transport (20 atoms, 10 bands, 150 irreducible k-points): 3 s on 4 vCPUs (Intel Xeon).", "BoltzTraP2, band interpolation and search for valleys (20 atoms, 10 bands, 150 irreducible k-points): 2 s on 4 vCPUs (Intel Xeon).", "Together these used 4.7 vCPU-hours."]}}